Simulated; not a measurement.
{"formula": "BaInSn4", "space_group": "F-43m", "property": "orbital make-up of the electronic states", "method": {"name": "r²SCAN, with Löwdin's projections of the states", "program": "our DFT code", "known_error": "In our tests on 61 crystals, our DFT code and VASP agreed within 0.05 eV on a centre and 1 point on a share nine times in ten, but another choice of orbitals often changes a share by 10 to 60% of itself, and typically moves a centre by 0.1 eV, or by 0.3 for an early metal's d and 0.7 for a metal's p."}, "notes": ["Our DFT code projects the states on free atoms' orbitals, made orthogonal by Löwdin's method, and our own script averages over energy, so counts and shares are approximate.", "A shell's centre is the mean energy of the middle 80% of its filled states, over all its element's atoms, and its marks are the means around their 10% and 90% points. Its count includes its share of the bonds, so a formally empty shell has one too.", "Energies are from the Fermi level, and states are counted down to −17 eV. A shell may have gaps between its marks, so its centre is a mean and needn't be a level. Weight in a distant band can pull a mark far out, and the centre too.", "Densities of states are of both spins, and are converged to about 5%, except beside narrow peaks and in dips. Those at the Fermi level are averaged over about 0.1 eV, so beside a steep edge they take in its tail.", "The rest of the states lies in shells that aren't named, such as most elements' outer s, or in no orbital, as between the atoms. Most metals' empty p shells aren't projected on, so their neighbours' counts and shares take in part of that weight.", "The empty d shell of Ba is projected on for the shares, and not for the counts.", "The d shell of Ba is wide enough to take in part of the neighbours' states, so its weight at the Fermi level can be too high.", "These states are calculated without spin–orbit coupling, which would split Ba 5p, In 5p and Sn 5p.", "The remaining notes are on the crystal's structure and ground state.", "r²SCAN puts grey tin, the reference for Sn, about 0.1 eV per atom too far below white tin, the metal (against the real difference in Mehl et al., arXiv:2010.07168). So a metal's formation energy can be about 0.1 eV too high for each Sn atom, as our fit to measured intermetallics also finds, with a wide scatter. That changes its energy above the hull only where elemental Sn is a competing phase."], "values": {"filled_shells": {"Ba 5p": {"electrons_per_atom": 6.0, "centre_eV": -14.12, "lower_mark_eV": -14.2, "upper_mark_eV": -13.7}, "In 5s": {"electrons_per_atom": 1.7, "centre_eV": -4.56, "lower_mark_eV": -6.8, "upper_mark_eV": -1.6}, "In 5p": {"electrons_per_atom": 1.5, "centre_eV": -3.06, "lower_mark_eV": -9.0, "upper_mark_eV": -0.6}, "Sn 5s": {"electrons_per_atom": 1.6, "centre_eV": -6.83, "lower_mark_eV": -9.9, "upper_mark_eV": -2.3}, "Sn 5p": {"electrons_per_atom": 2.6, "centre_eV": -2.94, "lower_mark_eV": -8.0, "upper_mark_eV": -0.7}}, "states_at_the_fermi_level_per_eV_per_atom": 0.43, "mean_states_per_eV_per_atom_in_ranges_from_the_fermi_level": {"−1.5 to 0 eV": 0.5, "−0.3 to 0 eV": 0.27, "0 to 0.3 eV": 0.56, "0 to 1.5 eV": 0.6}, "shares_at_the_fermi_level_percent": {"Sn 5p": 49, "Sn 5s": 17, "In 5p": 14, "Ba 5d": 11, "In 5s": 5, "the rest": 5}, "states_at_the_fermi_level_per_eV_per_atom_of_its_element": {"Ba 5d": 0.29, "In 5s": 0.12, "In 5p": 0.35, "Sn 5s": 0.11, "Sn 5p": 0.32}}, "structure": {"cell": {"a": 9.011}, "sites": [["Ba", "4a", 0, 0, 0], ["In", "4c", 0.25, 0.25, 0.25], ["Sn", "16e", 0.6261, 0.6261, 0.6261]], "relaxed_in": "r²SCAN", "starting_structure": "a calculated one from the Alexandria database"}, "ground_state": {"method": "r²SCAN", "program": "our DFT code", "energy_above_hull_meV_per_atom": 143, "magnetic_order": "none"}, "notes_on_the_results": {"notes": ["Within 1.5 eV of the Fermi level the density of states, per eV and atom and averaged over about 0.1 eV, is highest (0.81) at +0.70 eV. Within 1.5 eV of the Fermi level it is lowest (0.24) at −0.20 eV.", "The remaining notes are on the crystal's structure and ground state.", "Another structure of this formula, one from Alexandria in space group Immm, lies 97 meV per atom below the crystal."]}, "run_times": {"this_property": ["Our DFT code, r²SCAN single point with density of states, 2 runs (6 atoms, 7×7×7 k-mesh, 13×13×13 k-mesh for the density of states): 19 to 20 s each on 4 vCPUs (AMD EPYC).", "Of these, the runs added for the analysis of the shells (methods run: r²SCAN) used 76 vCPU-seconds.", "Of these, the runs added for the analysis of the Fermi level (methods run: r²SCAN) used 80 vCPU-seconds.", "A calculation may also rest on runs that weren't added for it."]}}